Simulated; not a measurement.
{"material": "amorphous Ga₀.₆Al₀.₄O₁.₅ on InP", "family": "amorphous insulators on silicon, germanium and other cubic channels", "design": {"channel": "InP", "host": "Ga", "guest": "Al", "share": 0.4, "nitrogen": 0}, "what": "one cell of amorphous Ga₀.₆Al₀.₄O₁.₅", "formula": "Al20Ga30O75", "method": "Quenched from the melt with the learned potential PET-MAD, which also gave the vibrations, and relaxed with its cell in r²SCAN (our DFT code). The gap with vibrations is from one snapshot, so its difference from the gap at rest is noisy. A gap is at Γ. It passes over one filled level for every 20 anions, and up to as many empty ones that are spread over fewer than ten atoms. The optical permittivity is from r²SCAN in VASP.", "check_against_measurements": {"summary": "This method failed its check, against internal photoemission from one group on 12 channels and photoemission from seven groups on silicon. Between channels, a change in the insulator's conduction edge over the channel's valence edge was 0.68 eV off (root mean square), where 0.5 was allowed and predicting no change gives 0.70. A change of insulator was 0.69 eV off for electrons, against 0.64, and 0.87 for holes, against 0.92. Without silica, both were about twice as far off as predicting no change. Against internal photoemission, the conduction edges of insulators other than silica lay 0.5 eV too low on silicon, on average, and 0.5 eV too high on germanium. Barriers for holes were 0.7 eV too high on average, and Al₂O₃'s and HfO₂'s on silicon 0.9 to 2.3 eV too high. Nine of the alloy channels weren't compared, SiGe among them. The channel's gap, which the barrier for electrons subtracts, is unchecked, as are the density, the permittivity and the bonds.", "properties": {}}, "caveats": ["By our own rule, a cell is partly crystallised if its cations' strongest Bragg peak is over half a perfect crystal's. Glassy ones have 0.15 to 0.4 of it, and some lie between.", "The hybrid's gaps of these glasses can miss those of real films by about 2 eV either way. Silica's is 9.9 eV against a measured 8.9 (Afanas'ev and Stesmans, 2000)."], "quench_ps": 14.4, "partly_crystallised": false, "density_g_cm3": 4.198, "optical_permittivity_zz": 3.121, "gap_ev": {"r2scan": 2.961, "hse06": 4.1, "dielectric_dependent_pbe0": 5.548, "dielectric_dependent_pbe0_with_vibrations": 5.313}, "cations": {"Al": {"anions_around": 4.45, "median_bond_angstrom": 1.785}, "Ga": {"anions_around": 4.467, "median_bond_angstrom": 1.9}}, "largest_force_left_ev_angstrom": 0.06, "structure_from_learned_potential": {"lattice_angstrom": [[11.46, 0.0, 0.0], [0.0, 11.46, 0.0], [0.0, 0.0, 11.46]], "sites_fractional": [["Al", 0.6229, 0.9561, 0.185], ["O", 0.7803, 0.8838, 0.742], ["O", 0.8959, 0.4414, 0.0473], ["O", 0.4895, 0.2238, 0.9044], ["Ga", 0.6792, 0.1379, 0.4098], ["O", 0.5306, 0.853, 0.0986], ["O", 0.1511, 0.0317, 0.9753], ["Al", 0.444, 0.5841, 0.9992], ["O", 0.2653, 0.0965, 0.4981], ["Ga", 0.2554, 0.7901, 0.2247], ["Ga", 0.7458, 0.2679, 0.7718], ["O", 0.7545, 0.8607, 0.1743], ["O", 0.4686, 0.5244, 0.6462], ["Al", 0.1727, 0.183, 0.9476], ["O", 0.6417, 0.4558, 0.5], ["Ga", 0.9878, 0.772, 0.2023], ["O", 0.0341, 0.0685, 0.4302], ["O", 0.6294, 0.2682, 0.3274], ["O", 0.6549, 0.0036, 0.0235], ["O", 0.8938, 0.0332, 0.9364], ["O", 0.1991, 0.9174, 0.3216], ["Ga", 0.0849, 0.0266, 0.2757], ["O", 0.2102, 0.503, 0.3841], ["Ga", 0.1892, 0.715, 0.9416], ["O", 0.112, 0.2376, 0.6413], ["Al", 0.6195, 0.1961, 0.189], ["O", 0.6841, 0.6884, 0.6879], ["O", 0.5923, 0.8672, 0.323], ["Ga", 0.0128, 0.9586, 0.0126], ["O", 0.1618, 0.8948, 0.5884], ["Al", 0.4283, 0.4067, 0.1927], ["Ga", 0.4273, 0.1958, 0.0531], ["O", 0.9141, 0.7784, 0.5786], ["Al", 0.2686, 0.9329, 0.9535], ["Al", 0.0207, 0.8623, 0.6429], ["O", 0.1571, 0.2768, 0.3885], ["Ga", 0.1065, 0.531, 0.2657], ["Ga", 0.8348, 0.5557, 0.2071], ["O", 0.888, 0.2143, 0.7374], ["O", 0.133, 0.4112, 0.1571], ["Ga", 0.4837, 0.8783, 0.6928], ["Ga", 0.404, 0.132, 0.8004], ["Ga", 0.2549, 0.313, 0.7077], ["O", 0.3737, 0.7192, 0.2997], ["O", 0.4288, 0.3041, 0.4699], ["Al", 0.2868, 0.3664, 0.4206], ["O", 0.2497, 0.1728, 0.8158], ["Al", 0.1829, 0.2792, 0.2279], ["O", 0.7353, 0.4307, 0.2006], ["Ga", 0.64, 0.4234, 0.3417], ["O", 0.2718, 0.2559, 0.0453], ["O", 0.7152, 0.1179, 0.8299], ["O", 0.4991, 0.0971, 0.1558], ["O", 0.9493, 0.5438, 0.3217], ["Ga", 0.0272, 0.5975, 0.7167], ["O", 0.7511, 0.687, 0.4751], ["Ga", 0.6154, 0.6085, 0.5623], ["O", 0.4055, 0.251, 0.6761], ["Al", 0.7575, 0.0999, 0.9797], ["O", 0.7802, 0.9244, 0.464], ["O", 0.4328, 0.0297, 0.6818], ["O", 0.0272, 0.572, 0.5536], ["Al", 0.0197, 0.2839, 0.756], ["O", 0.7373, 0.741, 0.9494], ["Al", 0.6868, 0.7804, 0.8098], ["O", 0.7147, 0.3604, 0.9102], ["Ga", 0.8971, 0.7109, 0.9567], ["Al", 0.1294, 0.1768, 0.4993], ["O", 0.3884, 0.8886, 0.4652], ["O", 0.7971, 0.1648, 0.5073], ["O", 0.5053, 0.51, 0.8808], ["O", 0.5528, 0.8534, 0.8399], ["O", 0.2428, 0.8393, 0.8381], ["O", 0.5381, 0.0777, 0.4656], ["O", 0.1269, 0.6883, 0.2172], ["O", 0.2856, 0.4116, 0.8371], ["O", 0.0289, 0.8022, 0.9731], ["O", 0.9546, 0.0037, 0.6534], ["O", 0.7447, 0.213, 0.0839], ["O", 0.5272, 0.3151, 0.1181], ["O", 0.0142, 0.4362, 0.7624], ["Ga", 0.9203, 0.6586, 0.4608], ["Ga", 0.6631, 0.7448, 0.0991], ["O", 0.6015, 0.8696, 0.582], ["Ga", 0.8453, 0.0334, 0.7704], ["Ga", 0.4151, 0.1493, 0.5432], ["Ga", 0.5123, 0.3807, 0.5881], ["O", 0.2361, 0.6955, 0.5039], ["O", 0.0614, 0.2784, 0.9083], ["O", 0.6995, 0.659, 0.2522], ["Ga", 0.8884, 0.037, 0.5022], ["Ga", 0.2309, 0.7654, 0.6816], ["O", 0.3911, 0.757, 0.6513], ["O", 0.5177, 0.67, 0.4503], ["O", 0.6154, 0.3318, 0.7098], ["O", 0.9203, 0.7764, 0.3443], ["O", 0.2547, 0.8242, 0.0653], ["O", 0.2126, 0.5959, 0.7006], ["O", 0.0681, 0.7543, 0.7401], ["O", 0.3389, 0.6472, 0.9073], ["O", 0.3569, 0.4884, 0.0835], ["Al", 0.5301, 0.9352, 0.9706], ["Al", 0.1862, 0.5529, 0.5364], ["O", 0.6918, 0.0733, 0.2619], ["O", 0.2505, 0.4112, 0.5726], ["Ga", 0.3608, 0.5483, 0.7709], ["O", 0.1178, 0.1493, 0.1872], ["Al", 0.379, 0.7304, 0.4717], ["O", 0.5419, 0.633, 0.1024], ["Al", 0.2459, 0.9442, 0.4702], ["Al", 0.7572, 0.8124, 0.588], ["Ga", 0.228, 0.4307, 0.0032], ["Al", 0.7672, 0.3631, 0.0578], ["O", 0.3988, 0.0148, 0.9404], ["O", 0.3263, 0.3253, 0.2682], ["O", 0.9171, 0.6032, 0.8452], ["O", 0.8997, 0.6694, 0.1129], ["O", 0.0041, 0.9314, 0.1715], ["Al", 0.5388, 0.9237, 0.453], ["O", 0.5035, 0.4927, 0.2923], ["Ga", 0.7546, 0.8073, 0.3353], ["O", 0.1257, 0.5581, 0.9652], ["Ga", 0.9879, 0.4713, 0.9229], ["Ga", 0.5575, 0.3655, 0.8629], ["Ga", 0.5247, 0.6556, 0.2791]]}, "structure_after_r2scan": {"lattice_angstrom": [[11.555, 0.189, 0.076], [0.189, 11.785, -0.152], [0.076, -0.152, 11.134]], "sites_fractional": [["Al", 0.6267, 0.9612, 0.1837], ["O", 0.7743, 0.8719, 0.7444], ["O", 0.8912, 0.4475, 0.0463], ["O", 0.4856, 0.2106, 0.9067], ["Ga", 0.676, 0.1366, 0.4119], ["O", 0.5368, 0.8622, 0.0962], ["O", 0.1472, 0.0257, 0.9737], ["Al", 0.4434, 0.5765, 0.0038], ["O", 0.2632, 0.1002, 0.4957], ["Ga", 0.2547, 0.7888, 0.2326], ["Ga", 0.7467, 0.2764, 0.7519], ["O", 0.7563, 0.8618, 0.1647], ["O", 0.4565, 0.5223, 0.6457], ["Al", 0.1587, 0.1759, 0.9517], ["O", 0.6431, 0.4575, 0.5012], ["Ga", 0.994, 0.7704, 0.1937], ["O", 0.0298, 0.0761, 0.434], ["O", 0.6334, 0.2672, 0.3301], ["O", 0.6529, 0.0154, 0.0087], ["O", 0.889, 0.0175, 0.9412], ["O", 0.2009, 0.9214, 0.3238], ["Ga", 0.0852, 0.0286, 0.2767], ["O", 0.2149, 0.5012, 0.3815], ["Ga", 0.1938, 0.7164, 0.9482], ["O", 0.109, 0.2421, 0.6434], ["Al", 0.6214, 0.1949, 0.1873], ["O", 0.6808, 0.6846, 0.6851], ["O", 0.6003, 0.8768, 0.3221], ["Ga", 0.0139, 0.9564, 0.0168], ["O", 0.1647, 0.8956, 0.5877], ["Al", 0.4286, 0.4003, 0.1961], ["Ga", 0.4208, 0.1844, 0.0596], ["O", 0.917, 0.7792, 0.5768], ["Al", 0.2684, 0.9299, 0.958], ["Al", 0.0252, 0.8595, 0.6377], ["O", 0.1576, 0.2768, 0.3853], ["Ga", 0.1095, 0.5322, 0.2645], ["Ga", 0.838, 0.5554, 0.1987], ["O", 0.8805, 0.3029, 0.6921], ["O", 0.1349, 0.4097, 0.1517], ["Ga", 0.4811, 0.8793, 0.6911], ["Ga", 0.3942, 0.1314, 0.7987], ["Ga", 0.2451, 0.3118, 0.7129], ["O", 0.3764, 0.7192, 0.3015], ["O", 0.4279, 0.3078, 0.469], ["Al", 0.2819, 0.3638, 0.4211], ["O", 0.243, 0.1745, 0.8208], ["Al", 0.1869, 0.2728, 0.2162], ["O", 0.7387, 0.4328, 0.2015], ["Ga", 0.6448, 0.4186, 0.3396], ["O", 0.2637, 0.2394, 0.056], ["O", 0.7483, 0.1307, 0.8182], ["O", 0.5039, 0.0959, 0.164], ["O", 0.9522, 0.5441, 0.3176], ["Ga", 0.0404, 0.5992, 0.7204], ["O", 0.7571, 0.6881, 0.4708], ["Ga", 0.6286, 0.611, 0.5512], ["O", 0.3929, 0.2458, 0.6775], ["Al", 0.7609, 0.1053, 0.9764], ["O", 0.7861, 0.9233, 0.4644], ["O", 0.4279, 0.0257, 0.6815], ["O", 0.035, 0.5755, 0.5532], ["Al", 0.0111, 0.2985, 0.7573], ["O", 0.7338, 0.7353, 0.9475], ["Al", 0.6793, 0.7743, 0.8089], ["O", 0.709, 0.354, 0.9098], ["Ga", 0.8938, 0.7209, 0.9545], ["Al", 0.1261, 0.1821, 0.4976], ["O", 0.3907, 0.8896, 0.4647], ["O", 0.7842, 0.1549, 0.5224], ["O", 0.4988, 0.4908, 0.8863], ["O", 0.5493, 0.8533, 0.8396], ["O", 0.2469, 0.8324, 0.8421], ["O", 0.5342, 0.0796, 0.4633], ["O", 0.1319, 0.6871, 0.2217], ["O", 0.2816, 0.4079, 0.8479], ["O", 0.0269, 0.8016, 0.9808], ["O", 0.9521, 0.9978, 0.6582], ["O", 0.7493, 0.2158, 0.0853], ["O", 0.5238, 0.3056, 0.1169], ["O", 0.0489, 0.4427, 0.7826], ["Ga", 0.9265, 0.659, 0.4572], ["Ga", 0.658, 0.7481, 0.0988], ["O", 0.6034, 0.8706, 0.5798], ["Ga", 0.8418, 0.006, 0.777], ["Ga", 0.4104, 0.1572, 0.5372], ["Ga", 0.5116, 0.3861, 0.5868], ["O", 0.2432, 0.6918, 0.5068], ["O", 0.0363, 0.2514, 0.905], ["O", 0.7007, 0.6625, 0.2431], ["Ga", 0.8863, 0.037, 0.5051], ["Ga", 0.2346, 0.7631, 0.6812], ["O", 0.3943, 0.7606, 0.6477], ["O", 0.5228, 0.67, 0.4473], ["O", 0.6006, 0.3175, 0.7071], ["O", 0.9208, 0.7713, 0.3378], ["O", 0.2517, 0.8253, 0.0712], ["O", 0.2163, 0.5975, 0.7061], ["O", 0.0721, 0.7569, 0.7378], ["O", 0.3389, 0.6401, 0.9133], ["O", 0.3573, 0.4875, 0.0922], ["Al", 0.5295, 0.9428, 0.9691], ["Al", 0.1936, 0.5536, 0.5374], ["O", 0.6988, 0.075, 0.2584], ["O", 0.2445, 0.4106, 0.5764], ["Ga", 0.3567, 0.5364, 0.7766], ["O", 0.109, 0.1492, 0.1878], ["Al", 0.3841, 0.7333, 0.4756], ["O", 0.5359, 0.6412, 0.1009], ["Al", 0.2503, 0.951, 0.4739], ["Al", 0.7596, 0.813, 0.5833], ["Ga", 0.2274, 0.4419, 0.0085], ["Al", 0.7705, 0.361, 0.0551], ["O", 0.3924, 0.0135, 0.9489], ["O", 0.3261, 0.3214, 0.266], ["O", 0.9217, 0.6108, 0.8414], ["O", 0.9063, 0.6663, 0.1076], ["O", 0.0046, 0.9302, 0.1789], ["Al", 0.5375, 0.929, 0.4533], ["O", 0.5084, 0.4883, 0.289], ["Ga", 0.7592, 0.8106, 0.3277], ["O", 0.1263, 0.5708, 0.9799], ["Ga", 0.9898, 0.4927, 0.9317], ["Ga", 0.5522, 0.3475, 0.8709], ["Ga", 0.5244, 0.6463, 0.2754]]}, "run_times": ["r²SCAN and HSE06 on the channel's crystal in our DFT code (8 atoms): 28 s on 16 vCPUs (AMD EPYC).", "melt, quench and vibrations of the glass with PET-MAD, 6 runs (125 atoms): 1,431 to 3,516 s each on 4 vCPUs (AMD EPYC, Intel Xeon).", "r²SCAN relaxation of the glass in our DFT code, 6 runs (125 atoms): 185 to 654 s each on 16 vCPUs (AMD EPYC, Intel Xeon).", "levels of the glass in our DFT code, once with HSE06 and twice with dielectric-dependent PBE0, 6 runs (125 atoms): 289 to 630 s each on 16 vCPUs (AMD EPYC, Intel Xeon).", "melt and quench of the insulator on the channel with PET-MAD, 10 runs (270 atoms): 1,260 to 2,231 s each on 16 vCPUs (AMD EPYC).", "r²SCAN relaxation of the stack in our DFT code, 10 runs (270 atoms): 179 to 487 s each on 16 vCPUs (AMD EPYC, Intel Xeon)."]}